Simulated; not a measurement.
{"formula": "CaNiAsH2", "space_group": "P6_3/mmc", "property": "optical response and colour of a metal", "method": {"name": "r²SCAN", "program": "dft", "known_error": "In our tests on 21 metals, its reflectance near 633 nm missed the measured one by 4 percentage points in the median, but by 19 to 28 in copper, TiN and AuAl₂, and in an earlier test by 38 in VN."}, "notes": ["The spectrum is that of independent particles, without local fields or spin–orbit coupling. The free electrons' damping isn't calculated, but taken as 0.1 eV. The transitions between bands are smeared by 0.1 eV, and their lifetimes, which would smooth peaks and dips, are left out.", "A reflectance is a flat surface's at normal incidence, and the colour is that of its mirror reflection in daylight. They and ε are means over polarisations. The film is free-standing and has that mean ε, and the sunlight is AM1.5G. The sphere is far smaller than the wavelength, and a value for a range is a mean over photon energy. The dip is the lowest clear local minimum from 390 to 750 nm, and its place is only rough.", "The lowest plasmon is taken as the first energy at which ε₁ rises through zero with an ε₂ under 2, or under 5 if that zero is sharp. The strongest peak of energy loss can lie far higher."], "structure": {"cell": {"a": 4.085, "c": 8.261}, "sites": [["Ca", "2a", 0, 0, 0], ["Ni", "2c", "1/3", "2/3", 0.25], ["As", "2d", "1/3", "2/3", 0.75], ["H", "4f", "1/3", "2/3", 0.0627]], "relaxed_in": "r²SCAN", "starting_structure": "a calculated one, made by putting other elements into a structure from the Materials Project or the Crystallography Open Database and relaxing it with the learned potential PET-OMat"}, "values": {"unscreened_plasma_energy_of_free_electrons_eV": 4.77, "least_unscreened_plasma_energy_over_polarisations_eV": 4.04, "polarisation_of_plasmon_and_onset": "along c", "lowest_plasmon_eV": 1.71, "interband_onset_eV": null, "width_of_clear_window_above_plasmon_eV": 0.0, "reflectance_percent": {"450 nm": 44, "550 nm": 39, "633 nm": 34, "650 nm": 34}, "permittivity_at_633_nm": {"ε1": 3.5, "ε2": 8.3}, "dip_in_reflectance": {"wavelength_nm": 660, "reflectance_percent": 34}, "interband_ε2": {"0.5 eV": 9.0, "0.75 eV": 16, "1 eV": 23, "1.25 eV": 17, "1.5 eV": 8.2, "2 eV": 8.8, "3 eV": 8.1, "5 eV": 8.7}, "colour_CIELAB": {"L*": 69, "a*": -2, "b*": -6, "C*": 7}, "sunlight_absorbed_by_an_opaque_piece_percent": 47, "daylight_through_a_10_nm_film_percent": 38, "width_of_hyperbolic_range_eV": 0.0, "absorption_of_a_small_sphere_in_water_um2_per_um3": {"400 to 700 nm": 22, "700 to 1350 nm": 12}, "mean_interband_ε2_from_800_to_2500_nm": 16}, "ground_state": {"method": "r²SCAN", "program": "dft", "energy_above_hull_meV_per_atom": 0, "magnetic_order": "none"}, "notes_on_the_results": {"notes": ["The free electrons' plasma energy is 4.77 eV (4.0 across c and 6.0 along c). The plasmon is given for light polarised along c, where the crystal conducts best. With the transitions between bands, the lowest plasmon lies at 1.71 eV, where that polarisation's ε₁ rises through zero and ε₂, with the free electrons' part, is 4.3. With such a loss a zero counts only if its width is under a fifth of its energy, and this one's width is 0.29 eV, which depends on the assumed damping. By axis, the lowest plasmons are: none under 8 eV (a zero at 0.74 eV is too damped) across c and 1.71 eV along c.", "Up to 8 eV, the mean ε₂ of the transitions between bands has local peaks of 23 at 1.0 eV, 13 at 2.5 eV and 8.7 at 5.0 eV. For light polarised along c, the ε₂ of the transitions between bands is already over 1 at 0.3 eV, the lowest energy that is looked at, so no onset is given. It is over 1 at the plasmon, so no clear window, in which it would stay under 1, opens there.", "Between 0.5 and 5 eV, a small sphere of it in water absorbs with its most prominent peak at 3.40 eV, where its cross-section for each volume is 63 μm² per μm³ and ε is −1.9 + 3.2i for the polarisation that absorbs most. The sphere's plasmon needs ε₁ near −3.5 and a small ε₂.", "From 2.47 eV to 2.92 eV, ε₁ is negative for one polarisation and positive for another, and that is the widest of several such stretches. But to count as hyperbolic it has to be larger in size than ε₂ in both, and no such range is 0.05 eV wide. Within that stretch it comes nearest at 2.52 eV, where ε is 1.8 + 11i across c and −2.9 + 16i along c."]}, "run_times": {"this_property": ["r²SCAN single point with independent-particle optics (10 atoms, 726 k-points, 105 bands, k·p interpolation between the k-points): 60 s on 4 vCPUs (Intel Xeon)."]}}